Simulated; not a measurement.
{"step": "Ni(CH3N(CH3)CH2CHN(CH3)CH3)* → Ni* + CH3N(CH3)CH2CHN(CH3)CH3*", "face": "Ni(111)", "about": "Part of a network of reactions for the thermal atomic layer deposition of Ni on itself. The slab was cut from the crystal at rev-vdW-DF2's lattice (a = 3.497 Å), and is 6.1 Å thick, with its lowest 50% of atoms held. It's a magnet in rev-vdW-DF2, with up to 0.7 μB on an atom, and the learned potentials that proposed its structures take no spin. In rev-vdW-DF2's tests of this slab with Cl, CO and an adatom, a finer k-mesh than the energies' moved an energy of adsorption by up to 0.01 eV (0.8%), a wider cell (where the site was the same) by 0.007 eV (0.4%), and more held layers by 0.01 eV (0.6%), where the percentages are of those energies' mean size. r²SCAN+rVV10 makes the clean slab a stronger magnet than rev-vdW-DF2 does (0.81 μB an atom against 0.65), and can stand apart on it: counted from CH₄ and H₂, it puts a C atom 0.48 eV higher, against at most 0.13 on the pure metals without spin.", "method": "Plane-wave PAW DFT in our DFT code. rev-vdW-DF2 made the structures and vibrations, from starts that learned potentials proposed, and r²SCAN+rVV10, optB88-vdW and RPBE are single points on those structures. optB88-vdW is close kin to rev-vdW-DF2, so their agreement shows little, and RPBE has no dispersion, so it binds large fragments too weakly. A star marks what is adsorbed. Each fragment is alone in its cell on a clean face, where a film that grows is crowded and rough. Energies are electronic, with no zero-point energy unless they say so. The slab is Ni100, with its lowest 50 atoms held, in a cell of 1.32 nm² by 25 Å, with a dipole correction. Its k-mesh is 2×2 shifted for structures and 2×2 shifted for energies, which are extrapolated from a Gaussian smearing of 0.2 eV. Each energy had a search for lower electronic states. rev-vdW-DF2's also tested for a magnet, and the other methods have spin only where it found one. Wavenumbers are with the slab held still, so by the reduced mass the stretch of a bond to one of its atoms is too low, by up to about half where that atom is much the lighter. Reactants and products are each at their lowest found, and apart, from runs that aren't among those timed here. Atoms count as bonded within 1.22 times the sum of their covalent radii plus 0.1 Å, and hollows of different stacking aren't told apart.", "search": "The learned potential PET-MAD began 32 scans, and refined the lowest, which it also tried at 24 other places. Another learned potential climbed from 32 copies of the lowest tops. DFT tried 4 of the lowest paths, and a lower one may exist. Moves between sites and conformers are taken to be faster than the step. One calculator jumped between all these structures, which is the likely cause of any warning on its trajectory's energy.", "known_errors": ["Against 15 barriers of small molecules on Ru, Rh, Ir and NiAl, derived from measurements (three are those of functionals that match molecular beams, one of them RPBE), the mean absolute error was 0.41 eV (46% of the mean size) in rev-vdW-DF2, 0.50 (55%) in r²SCAN+rVV10, 0.35 (39%) in optB88-vdW and 0.16 (18%) in RPBE. On average rev-vdW-DF2 put the 7 from the gas 0.56 eV (77%) too low, the 5 splittings on the surface 0.29 eV (31%) too low and the 3 recombinations 0.28 eV (22%) too high. In rev-vdW-DF2, 29 differences between them of over 0.2 eV (0.87 on average) were 58% off, and 86% had the right sign. So rev-vdW-DF2 missed our pass mark (0.2 eV and 25%, with differences under 50% off and 85% right in sign). RPBE met it. Trends between faces are barely tested. No measured case had a halogen, a precursor or a large ligand, or was on Mo or a silicide.", "In all 26 whole reactions that were checked against tabulated enthalpies (of metal halides, carbonyls and RuO₄), all four methods put the way from the gaseous precursor to the film too far uphill, by a mean 1.6 to 1.9 eV a molecule (47% to 57% of the mean size). Their spread doesn't show this error, and how it's shared among the steps is unknown.", "A random 162 steps were searched again on PET-MAD alone, about three times as hard and from another seed. In rev-vdW-DF2 its top was over 0.1 eV lower (about 14% of a typical barrier) in 24, and that much higher in 11. Only 10 of the lower ones were converged saddles that lead to the products, and those were at most 0.5 eV lower.", "As a test of the program alone, VASP made r²SCAN+rVV10 single points on the same structures for 1099 steps of smaller fragments without spin. Its barriers differed from our DFT code's by a mean 0.004 eV (0.6% of their mean size), and by at most 0.03."], "outcome": "The top is a saddle that was converged on DFT's forces, with a negative curvature along its mode. DFT relaxations from its two sides gave the structures before and after it. Those could stop at 0.05 eV/Å, so either may be a shelf and no true minimum.", "top_above_the_reactants_eV": {"rev-vdW-DF2": 0.94, "r²SCAN+rVV10": 0.75, "optB88-vdW": 0.99, "RPBE": 1.48, "range": "0.73 eV, 70% of their mean size (0.24 eV without RPBE)"}, "reaction_energy_eV": {"rev-vdW-DF2": 0.27, "r²SCAN+rVV10": 0.01, "optB88-vdW": 0.29, "RPBE": 1.01, "range": "1.00 eV, 253% of their mean size (0.28 eV without RPBE)", "signs": "too near zero to tell"}, "rates": {"about": "By transition-state theory, at kT/h over the highest in free energy of the top and the two sides, with no tunnelling, diffusion or count of equivalent paths. Where two fragments meet, a constant is per site, and is to be multiplied by both coverages. The adsorbate's atoms vibrate harmonically on a rigid slab, with imaginary modes and those under 50 cm⁻¹ raised to that, which understates the entropy of what is loosely bound.", "°C": [200, 300, 400], "forward": {"rev-vdW-DF2_zero_point_change_to_the_top_eV": -0.01, "rev-vdW-DF2_prefactor_over_the_top_at_300_°C_per_s": "2.0e+11", "log10_rate_constant_per_s": {"rev-vdW-DF2": [1.4, 3.1, 4.3], "r²SCAN+rVV10": [3.5, 4.8, 5.8], "optB88-vdW": [1.0, 2.8, 4.0], "RPBE": [-4.3, -1.6, 0.3], "range": [7.8, 6.4, 5.5], "range_without_RPBE": [2.5, 2.0, 1.8]}}, "backward": {"rev-vdW-DF2_zero_point_change_to_the_top_eV": -0.05, "rev-vdW-DF2_prefactor_over_the_top_at_300_°C_per_s": "1.4e+13", "log10_rate_constant_per_s": {"rev-vdW-DF2": [6.5, 7.7, 8.5], "r²SCAN+rVV10": [5.8, 7.1, 8.0], "optB88-vdW": [6.2, 7.4, 8.3], "RPBE": [8.6, 9.4, 10.0], "range": [2.8, 2.3, 2.0], "range_without_RPBE": [0.7, 0.6, 0.5]}}}, "in_rev-vdW-DF2": {"apart": {"Ni(CH3N(CH3)CH2CHN(CH3)CH3)*": "Ni to 3 Ni", "Ni*": "Ni to 3 Ni", "CH3N(CH3)CH2CHN(CH3)CH3*": "N to 1 Ni (×2); C to 1 Ni"}, "along_the_path": {"before": {"eV_against_the_top_on_the_structures_mesh": -0.81, "parting_Ni1–N16_Å": 1.98, "bonded": "Ni to 3 Ni; N to 1 Ni; C to 1 Ni"}, "top": {"eV_against_the_top_on_the_structures_mesh": 0.0, "parting_Ni1–N16_Å": 2.78, "bonded": "Ni to 3 Ni; N to 1 Ni; C to 1 Ni"}, "after": {"eV_against_the_top_on_the_structures_mesh": -0.24, "parting_Ni1–N16_Å": 3.48, "bonded": "Ni to 3 Ni; N to 1 Ni (×2); C to 1 Ni"}}, "at_the_top": {"bonds_to_the_slab_Å": {"Ni1–Ni(s)": [2.29, 2.29, 2.3], "N6–Ni(s)": [2.04], "C11–Ni(s)": [1.97]}, "own_bonds_Å": {"C2–N6": 1.49, "N6–C7": 1.47, "N6–C11": 1.5, "C11–C13": 1.54, "C13–N16": 1.47, "Ni1–C17": 2.34, "N16–C17": 1.46, "N16–C21": 1.46}, "bader_charge_e": 0.03, "bader_charges_e": {"Ni1": 0.14, "C2": 0.28, "N6": -0.92, "C7": 0.29, "C11": 0.12, "C13": 0.32, "N16": -0.94, "C17": 0.27, "C21": 0.32}, "work_function_eV": {"clean": 5.34, "with_it": 3.82}, "d_band_centre_of_the_bonded_atoms_when_clean_eV": -1.46, "moment_of_the_cell_μB": {"clean": 64.57, "with_it": 64.15}, "largest_move_of_a_slab_atom_Å": 0.18, "wavenumbers_cm-1": "70i 57 77 92 101 116 132 149 188 203 215 227 234 259 276 295 318 357 368 436 448 463 552 581 733 781 895 942 948 985 1010 1019 1037 1057 1070 1114 1141 1141 1175 1206 1224 1262 1343 1353 1371 1383 1392 1400 1402 1409 1415 1423 1429 1432 1440 1448 1470 2682 2786 2815 2827 2846 2887 2890 2891 2961 2968 2976 2987 3008 3016 3027", "structure_Å": "Ni1 0.00 0.00 1.75; C2 4.76 -4.70 2.94; H3 5.14 -5.73 2.90; H4 4.60 -4.39 3.99; H5 5.51 -4.04 2.47; N6 3.49 -4.62 2.18; C7 2.53 -5.55 2.80; H8 1.60 -5.57 2.22; H9 2.33 -5.27 3.85; H10 2.96 -6.57 2.77; C11 3.03 -3.21 2.02; H12 3.97 -2.63 2.06; C13 2.16 -2.56 3.12; H14 2.37 -3.06 4.10; H15 2.56 -1.54 3.20; N16 0.70 -2.40 2.96; C17 0.24 -1.24 3.72; H18 -0.83 -1.07 3.52; H19 0.86 -0.34 3.45; H20 0.36 -1.34 4.82; C21 -0.11 -3.56 3.30; H22 0.09 -4.38 2.60; H23 0.07 -3.90 4.34; H24 -1.17 -3.30 3.19; Ni(s) -1.28 -0.68 -0.02; Ni(s) 1.28 -0.68 -0.03; Ni(s) -0.01 1.50 0.01; Ni(s) 3.70 -4.97 0.17; Ni(s) 2.48 -2.84 0.16"}}, "notes": ["Whatever has over nine atoms other than H, or touched its own image, is in a wider cell than the rest. Each energy is taken against its own cell's clean slab."], "run_times": ["a search for a fragment's poses with the learned potential PET-MAD (124 atoms): 1,554 s on 16 vCPUs (AMD EPYC).", "a search for a step's saddles with the learned potential PET-MAD (124 atoms): 2,669 s on 16 vCPUs (Intel Xeon).", "rev-vdW-DF2 search for a saddle and its ends in our DFT code, with the learned potential PET-MAD choosing the steps, 2 runs (124 atoms): 1,617 to 11,023 s each on 16 vCPUs (AMD EPYC).", "rev-vdW-DF2 relaxation of a slab in our DFT code (100 atoms): 535 s on 16 vCPUs (Intel Xeon).", "rev-vdW-DF2 single point on a slab in our DFT code, with a search for lower electronic states, 3 runs (100 to 124 atoms): 339 to 577 s each on 16 vCPUs (AMD EPYC, Intel Xeon).", "r²SCAN+rVV10 single point on a slab in our DFT code, with a search for lower electronic states, 2 runs (100 to 124 atoms): 732 to 1,227 s each on 16 vCPUs (AMD EPYC, Intel Xeon).", "optB88-vdW single point on a slab in our DFT code, with a search for lower electronic states, 2 runs (100 to 124 atoms): 322 to 526 s each on 16 vCPUs (Intel Xeon).", "RPBE single point on a slab in our DFT code, with a search for lower electronic states, 2 runs (100 to 124 atoms): 261 to 389 s each on 16 vCPUs (AMD EPYC, Intel Xeon).", "searches for saddles and their ends with a learned potential, and not DFT (124 atoms): 40 s on one shared H100.", "rev-vdW-DF2 force constants of an adsorbate by finite differences in our DFT code, 4 runs (124 atoms): 1,861 to 3,825 s each on 16 vCPUs (AMD EPYC, Intel Xeon)."]}